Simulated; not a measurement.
{"formula": "IrMoTe4", "space_group": "P1", "property": "relaxed structure and formation energy", "method": {"name": "r²SCAN+rVV10", "program": "our DFT code", "known_error": "On layered crystals in our tests, it missed measured formation enthalpies by 0.08 eV per atom and volumes by 1.9% on average. Its competing phases and elements may have used any of our builds. Put on one zero, their energies agreed within 0.13 meV per atom in nine of ten, but about one magnetic run in fifty ended in another state."}, "notes": ["The values with spin–orbit coupling rest on a further run, with no atom moved. All the others leave it out. In our tests on six compounds, our DFT code and VASP differed by 0.01 eV per atom on average in the coupling's effect on the formation energy.", "The hull is built from a list of measured and predicted phases of these elements, in the same method. Most of those were relaxed by a learned potential and then loosely by DFT, which in a few left the potential's cell as it was.", "In our tests the cohesive energies of 22 transition metals missed by 0.4 eV per atom on average, and a compound carries its elements' errors in proportion.", "A label such as Ir1 counts that element's sites, in the structure's order.", "The formation energy is relative to fcc Ir, bcc Mo and trigonal Te.", "Our list of phases has no other structure of this formula, so none was compared.", "Its two gaps alone don't show whether spin–orbit coupling has inverted the bands."], "caution": "Some of these results are doubtful; see the notes after them.", "values": {"formation_energy_eV_per_atom": -0.263, "energy_above_hull_meV_per_atom": 60, "cohesive_energy_eV_per_atom": 4.2, "band_gap_eV": 0.18, "gap_is_direct": false, "least_direct_gap_eV": 0.34, "density_g_per_cm3": 8.39, "volume_Å3_per_atom": 26.33, "magnetic_order": "none", "formation_energy_with_spin_orbit_eV_per_atom": -0.25, "band_gap_with_spin_orbit_eV": 0.1, "least_direct_gap_with_spin_orbit_eV": 0.21, "dimensions_of_bonding": 2, "is_polar": true, "nearest_neighbours_Å": {"Mo–Te": 2.59, "Ir–Te": 2.63}, "neighbours": {"Ir1 and Ir2": "6 Te at 2.63 to 2.77 Å and 2 Mo at 2.96 to 3.23 Å [IrTe₆ octahedron, angles 79 to 110°]", "Mo1 and Mo2": "6 Te at 2.59 to 2.86 Å, 2 Ir at 2.96 to 3.23 Å and 1 Mo at 3.26 Å [MoTe₆ octahedron, uneven bonds, angles 74 to 113°]", "Te1, Te2, Te7 and Te8": "2 Ir at 2.65 to 2.71 Å and 1 Mo at 2.59 to 2.84 Å", "Te3, Te4, Te5 and Te6": "1 Ir at 2.63 to 2.77 Å and 2 Mo at 2.67 to 2.86 Å"}, "shortest_distances_of_other_pairs_Å": {"Ir–Ir": 3.71}, "lowest_mixture_of_other_formulas": [{"formula": "IrTe2", "space_group": "C2/m", "share_of_atoms": 0.5, "formation_energy_eV_per_atom": -0.341, "structure_is_from": "the Materials Project"}, {"formula": "MoTe2", "space_group": "P6_3/mmc", "share_of_atoms": 0.5, "formation_energy_eV_per_atom": -0.306, "structure_is_from": "the Materials Project"}], "energy_above_that_mixture_meV_per_atom": 60}, "structure": {"cell": {"a": 6.291, "b": 7.169, "c": 7.432, "alpha": 74.89, "beta": 89.98, "gamma": 77.95}, "sites": [["Ir", "1a", 0, 0, 0], ["Ir", "1a", 0.0033, 0.9942, 0.5019], ["Mo", "1a", 0.6071, 0.0085, 0.2787], ["Mo", "1a", 0.6069, 0.0097, 0.7169], ["Te", "1a", 0.1601, 0.2007, 0.6973], ["Te", "1a", 0.1608, 0.1995, 0.2025], ["Te", "1a", 0.4169, 0.7816, 0.5555], ["Te", "1a", 0.434, 0.8069, 0.0486], ["Te", "1a", 0.6307, 0.2647, 0.9339], ["Te", "1a", 0.6639, 0.3, 0.4238], ["Te", "1a", 0.9495, 0.7275, 0.8199], ["Te", "1a", 0.9534, 0.7287, 0.3173]], "relaxed_in": "r²SCAN+rVV10", "before_relaxation": {"source": "a calculated one from the Alexandria database", "space_group": "Cm", "cell": {"a": 13.922, "b": 3.873, "c": 6.251, "beta": 101.95}, "sites": [["Ir", "2a", 0, 0, 0], ["Mo", "2a", 0.4914, 0, 0.6125], ["Te", "2a", 0.0966, 0, 0.4304], ["Te", "2a", 0.4008, 0, 0.1592], ["Te", "2a", 0.6331, 0, 0.9579], ["Te", "2a", 0.8562, 0, 0.643]]}}, "notes_on_the_results": {"notes": ["A learned potential took the first steps in at least one of the crystal's relaxations, and DFT finished the one that gave this structure. No distortion of lower symmetry was looked for, except any that an order of spins or orbitals brings, so the crystal may be unstable against one.", "With a gap as narrow as this crystal's, r²SCAN+rVV10 can put the wrong valley lowest, as it does in Ge.", "The crystal's relaxation began in space group Cm with 6 atoms in the primitive cell, and didn't keep that symmetry.", "Through its 6 Te, each Ir shares edges with 2 Ir and 4 Mo. Through its 6 Te, each Mo shares edges with 4 Ir and 2 Mo.", "The strongest bonds, judged by their lengths, form layers, and the shortest contact between those is Te–Te at 3.80 Å.", "No moments survive from a start with parallel spins.", "The band gap is indirect, from a point near k = (0.19, 0.09, 0.06) to a point near k = (0.06, −0.27, 0.3). The least direct gap lies at a point near k = (−0.02, 0.02, 0.2). Here k is in the reciprocal axes of the conventional cell.", "In r²SCAN+rVV10, a gap as narrow as this crystal's is often half the real one, or less."]}, "run_times": {"relaxation_and_ground_state": ["The learned potential PET-MAD, first guess at the structure, which DFT may not use (6 atoms): 15 s on 4 vCPUs (AMD EPYC).", "Our DFT code, r²SCAN+rVV10 single point, 3 runs (6 atoms): from 15 s (288 k-points, light settings) to 18 s (72 k-points, spin-polarised) on 4 vCPUs (AMD EPYC), summing to 50 s.", "Our DFT code, r²SCAN+rVV10 single point, 11 runs (spin-polarised): from 10 s (6 atoms, 288 k-points, light settings) to 78 s (24 atoms, 96 k-points, light settings) on 16 vCPUs (AMD EPYC), summing to 4.3 min.", "Our DFT code, r²SCAN+rVV10 relaxation, 11 runs: from 13 s (6 atoms, 72 k-points, spin-polarised, 6 steps) to 3.5 min (24 atoms, 32 k-points, spin-polarised, 12 steps) on 16 vCPUs (AMD EPYC), summing to 12 min.", "Our DFT code, r²SCAN+rVV10 relaxation, 2 runs (2 steps): 52 s (12 atoms, 144 k-points) and 55 s (24 atoms, 72 k-points) on 16 vCPUs (Intel Xeon).", "Our DFT code, r²SCAN+rVV10 relaxation (12 atoms, 64 k-points, 6 steps): 3.7 min on 4 vCPUs (Intel Xeon).", "Our DFT code, r²SCAN+rVV10 single point, 5 runs (12 atoms): from 27 s (36 k-points) to 2.8 min (144 k-points) on 4 vCPUs (Intel Xeon), summing to 6.7 min.", "Our DFT code, r²SCAN+rVV10 single point with band energies, 3 runs (12 atoms, 80 k-points): from 75 s (bands at 30 k-points) to 3.9 min (bands at 247 k-points) on 4 vCPUs (Intel Xeon), summing to 7.0 min.", "Our DFT code, r²SCAN+rVV10+SOC single point with band energies (12 atoms, 36 k-points, bands at 16 k-points): 2.7 min on 4 vCPUs (Intel Xeon).", "Our DFT code, r²SCAN+rVV10+SOC single point with band energies (12 atoms, 36 k-points, with a search for the band edges over many further k-points): 34 s on 16 vCPUs (Intel Xeon).", "Together these used 6.3 vCPU-hours."]}}